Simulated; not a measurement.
{"material": "LuSi on InGaP₂(110)", "family": "metallic compounds on III–V and II–VI semiconductors", "design": {"semiconductor": "InGaP2", "face": "(110)", "contact": "LuSi"}, "name": "LuSi on InGaP₂(110)", "semiconductor": "InGaP2", "semiconductor_face": "(110)", "contact": "LuSi", "contact_structure": "CrB type", "contact_space_group": "Cmcm", "spin": "none, so any magnetic order is left out", "terminating_element": null, "segregated_element": null, "method": "Periodic cells of alternating semiconductor and contact, each with two interfaces and its own orientation of the contact, which takes the strain. The learned potential PET-MAD chose each cell's endings and arrangement. Our DFT code then relaxed all but the semiconductor's middle in r²SCAN (PAW, 480 eV). A barrier joins r²SCAN's Fermi level to the bulk's HSE06 band edges through the electrostatic potential in that middle, with spin–orbit coupling in the valence edge. It and the interface energy are means of the cell's two interfaces. The interface energy is against the bulk semiconductor and the strained contact, whose strain energy is the learned potential's, at the chemical potentials given, which are in the middle of any range that is left free, and against the pure element for any added atoms. That with no reservoir has each cell at the potentials that favour it least, of those that the two crystals allow with the difference between the two mixed elements held as given. A relaxation has settled once its forces are under 0.12 eV/Å and the next step promises under 0.03 eV, or once they are under 0.35 eV/Å and two steps have gained under 0.03 eV.", "check_against_measurements": {"summary": "This method failed its comparison with measurements on such contacts. Against 47 published barriers of cleanly laid contacts on III–V crystals, nearly all pure metals and two on an antimony-covered face, it was 0.30 eV off (root mean square), and 0.19 eV too low on average. The difference between two contacts on one crystal was 0.22 eV off, which is worse than the 0.17 eV of predicting none, though the difference between two semiconductors under one metal did beat that. These compounds, the ordered alloys and interface energies are unchecked. So these values are this method's, and aren't known to be a real contact's.", "properties": {}}, "known_limit": "Where our DFT code holds a lanthanide's 4f shell in the core, it uses pslibrary's PAW files with an added f projector. That projector was set by agreement with VASP, so a repeat in VASP isn't wholly independent.", "notes": ["the 4f electrons of Lu are held in the core, as for a trivalent atom", "every interface is clean and at 0 K; the search lets the outer 3 to 4 Å of each crystal mix, which for a reactive metal can take up most or all of the contact, as that may be only 11 Å thick", "the search is short and can miss the lowest arrangement, and the barriers have no image lowering or band bending", "the k-mesh is shifted to leave out the zone's centre, so states at a band's very edge aren't sampled; a negative barrier means that the Fermi level lies in the band, and its size is rough", "VASP supplied the band edges' small steps from the k-mesh to the true extrema, and the spin–orbit shift", "the two mixed elements' chemical potentials differ as the energies of formation of InP and GaP do, or as nearly as the contact allows", "InGaP₂ is an ordered crystal, which stands for the alloy with equal parts"], "caution": "Some of these results are doubtful; see the notes after them.", "electron_barrier_eV": 0.73, "hole_barrier_eV": 1.0, "hse06_band_gap_eV": 1.73, "interface_energy_J_per_m2": -0.13, "interface_energy_with_no_reservoir_J_per_m2": 0.65, "values_are": "means over the cells", "cells_without_a_result": 0, "barrier_standard_error_eV": 0.07, "barrier_standard_error_is": "from the 0.14 eV by which such a contact's cells usually scatter", "chemical_potentials_against_the_elements_eV": {"In": -0.35, "Ga": -0.64, "P": -0.35, "Lu": -0.87, "Si": -0.87}, "cells": [{"contact_face": "(110)", "contact_strains_percent": [6.7, 3.3], "area_angstrom2": 45.7, "formula": "Ga13In10Lu16P26Si12", "electron_barrier_eV": 0.69, "hole_barrier_eV": 1.04, "interface_energy_J_per_m2": -0.46, "rough_electron_barriers_at_the_semiconductors_upper_and_lower_faces_from_the_field_in_its_middle_eV": [0.47, 0.92], "k_mesh": [4, 4, 1], "largest_force_eV_per_angstrom": 0.074, "relaxation_settled": true, "thickest_mixed_layer_angstrom": 0.0, "contact_atoms": 28, "contact_atoms_over_3.6_angstrom_from_the_semiconductors": 18, "structure_from_the_learned_potential": {"lattice_angstrom": [[4.002, 5.714, 0.0], [-4.002, 5.714, 0.0], [-0.0, 0.285, 37.332]], "species": ["Si", "Si", "Si", "Si", "Lu", "Lu", "Lu", "Lu", "P", "P", "P", "P", "Ga", "Ga", "In", "In", "P", "P", "Ga", "P", "Ga", "P", "P", "In", "P", "In", "Ga", "P", "Ga", "P", "P", "In", "P", "In", "Ga", "P", "Ga", "P", "P", "In", "P", "In", "Ga", "P", "Ga", "P", "P", "P", "In", "In", "Ga", "Ga", "P", "P", "P", "P", "Ga", "Lu", "Lu", "Lu", "Lu", "Si", "Si", "Si", "Si", "Lu", "Lu", "Lu", "Lu", "Si", "Si", "Si", "Si", "Lu", "Lu", "Lu", "Lu"], "cartesian_positions_angstrom": [[-0.0, 8.666, -15.127], [0.002, 2.952, -15.127], [-1.994, 7.247, -14.465], [2.008, 7.247, -14.464], [-1.997, 4.438, -13.59], [2.005, 4.438, -13.59], [0.005, 7.347, -12.274], [0.005, 1.634, -12.274], [0.003, 4.431, -11.865], [0.004, 10.145, -11.865], [2.008, 7.053, -10.186], [-1.994, 7.053, -10.186], [0.008, 5.603, -9.841], [0.007, 11.316, -9.841], [-1.998, 8.502, -8.093], [2.004, 8.502, -8.093], [0.004, 4.34, -7.918], [0.004, 10.053, -7.918], [4.002, 5.714, -6.003], [-2.001, 7.021, -6.003], [0.0, 5.714, -6.003], [2.001, 7.021, -6.003], [0.0, 10.119, -4.002], [2.001, 2.857, -4.002], [0.0, 4.406, -4.002], [-2.001, 2.857, -4.002], [4.002, 5.714, -2.001], [-2.001, 7.021, -2.001], [0.0, 5.714, -2.001], [2.001, 7.021, -2.001], [0.0, 10.119, 0.0], [2.001, 2.857, 0.0], [0.0, 4.406, 0.0], [-2.001, 2.857, 0.0], [4.002, 5.714, 2.001], [-2.001, 7.021, 2.001], [0.0, 5.714, 2.001], [2.001, 7.021, 2.001], [0.0, 10.119, 4.002], [2.001, 2.857, 4.002], [0.0, 4.406, 4.002], [-2.001, 2.857, 4.002], [4.002, 5.714, 6.003], [-2.001, 7.021, 6.003], [0.0, 5.714, 6.003], [2.001, 7.021, 6.003], [-0.008, 4.373, 7.953], [0.003, 10.088, 7.953], [-2.003, 8.555, 8.014], [1.997, 8.528, 8.09], [0.094, 5.724, 9.865], [-0.104, 11.439, 9.866], [-2.006, 6.959, 10.053], [1.994, 7.118, 10.234], [-0.059, 9.936, 11.698], [0.047, 4.224, 11.702], [-2.006, 8.513, 11.872], [1.998, 5.923, 12.718], [-2.004, 5.752, 12.79], [-0.066, 8.805, 14.08], [0.063, 3.091, 14.082], [-0.004, 0.338, 14.939], [-0.005, 6.052, 14.94], [-2.001, 4.512, 15.472], [2.001, 4.572, 15.478], [1.998, 7.446, 16.513], [-2.004, 7.429, 16.555], [0.003, 4.608, 17.578], [0.001, 10.322, 17.578], [-0.011, 1.804, 18.59], [0.004, 7.517, 18.59], [-1.997, 6.015, 19.149], [2.004, 6.022, 19.145], [-2.002, 3.209, 20.154], [2.0, 3.207, 20.15], [0.005, 6.091, 21.204], [0.003, 0.378, 21.203]]}, "structure_relaxed_in_r2scan": {"lattice_angstrom": [[4.002, 5.714, 0.0], [-4.002, 5.714, 0.0], [-0.007, 0.393, 37.487]], "species": ["Si", "Si", "Si", "Si", "Lu", "Lu", "Lu", "Lu", "P", "P", "P", "P", "Ga", "Ga", "In", "In", "P", "P", "Ga", "P", "Ga", "P", "P", "In", "P", "In", "Ga", "P", "Ga", "P", "P", "In", "P", "In", "Ga", "P", "Ga", "P", "P", "In", "P", "In", "Ga", "P", "Ga", "P", "P", "P", "In", "In", "Ga", "Ga", "P", "P", "P", "P", "Ga", "Lu", "Lu", "Lu", "Lu", "Si", "Si", "Si", "Si", "Lu", "Lu", "Lu", "Lu", "Si", "Si", "Si", "Si", "Lu", "Lu", "Lu", "Lu"], "cartesian_positions_angstrom": [[0.005, 8.699, -15.149], [0.007, 2.986, -15.149], [-1.997, 7.262, -14.468], [2.005, 7.263, -14.468], [-1.996, 4.45, -13.593], [2.006, 4.45, -13.592], [0.004, 7.4, -12.284], [0.005, 1.686, -12.284], [0.004, 4.434, -11.86], [0.005, 10.148, -11.86], [2.005, 7.027, -10.172], [-1.997, 7.027, -10.172], [0.004, 5.6, -9.841], [0.004, 11.313, -9.841], [-1.998, 8.494, -8.103], [2.003, 8.494, -8.103], [0.002, 4.335, -7.908], [0.002, 10.049, -7.908], [4.002, 5.714, -6.003], [-2.001, 7.021, -6.003], [0.0, 5.714, -6.003], [2.001, 7.021, -6.003], [0.0, 10.119, -4.002], [2.001, 2.857, -4.002], [0.0, 4.406, -4.002], [-2.001, 2.857, -4.002], [4.002, 5.714, -2.001], [-2.001, 7.021, -2.001], [0.0, 5.714, -2.001], [2.001, 7.021, -2.001], [0.0, 10.119, 0.0], [2.001, 2.857, 0.0], [0.0, 4.406, 0.0], [-2.001, 2.857, 0.0], [4.002, 5.714, 2.001], [-2.001, 7.021, 2.001], [0.0, 5.714, 2.001], [2.001, 7.021, 2.001], [0.0, 10.119, 4.002], [2.001, 2.857, 4.002], [0.0, 4.406, 4.002], [-2.001, 2.857, 4.002], [4.002, 5.714, 6.003], [-2.001, 7.021, 6.003], [0.0, 5.714, 6.003], [2.001, 7.021, 6.003], [-0.008, 4.367, 7.94], [0.005, 10.08, 7.94], [-2.002, 8.553, 8.01], [2.0, 8.513, 8.094], [0.082, 5.703, 9.862], [-0.087, 11.416, 9.862], [-2.004, 6.942, 9.997], [1.998, 7.09, 10.226], [-0.044, 9.881, 11.656], [0.042, 4.169, 11.656], [-2.003, 8.477, 11.85], [2.0, 5.838, 12.679], [-2.002, 5.71, 12.763], [-0.062, 8.83, 14.066], [0.059, 3.117, 14.067], [0.012, 0.338, 14.876], [-0.009, 6.052, 14.876], [-2.004, 4.491, 15.481], [1.999, 4.59, 15.48], [2.001, 7.434, 16.516], [-2.0, 7.422, 16.544], [-0.001, 4.677, 17.59], [-0.003, 10.39, 17.59], [0.0, 1.865, 18.625], [0.005, 7.579, 18.625], [-2.005, 6.038, 19.221], [1.997, 6.04, 19.218], [-2.001, 3.227, 20.256], [2.001, 3.222, 20.249], [0.0, 6.199, 21.322], [-0.006, 0.486, 21.323]]}}, {"contact_face": "(010)", "contact_strains_percent": [1.6, -3.6], "area_angstrom2": 91.5, "formula": "Ga24In23Lu33P52Si27", "electron_barrier_eV": 0.57, "hole_barrier_eV": 1.16, "interface_energy_J_per_m2": 0.02, "k_mesh": [4, 2, 1], "largest_force_eV_per_angstrom": 0.034, "relaxation_settled": true, "thickest_mixed_layer_angstrom": 0.3, "contact_atoms": 60, "contact_atoms_over_3.6_angstrom_from_the_semiconductors": 37, "structure_from_the_learned_potential": {"lattice_angstrom": [[8.004, 0.0, 0.0], [0.0, 11.427, 0.0], [1.975, -2.329, 38.097]], "species": ["Lu", "Lu", "Lu", "Lu", "Lu", "Lu", "Lu", "Lu", "Si", "P", "Si", "Lu", "Lu", "Lu", "Lu", "Si", "P", "P", "P", "P", "P", "P", "P", "Ga", "Ga", "Ga", "Ga", "In", "In", "In", "In", "P", "P", "P", "P", "Ga", "P", "Ga", "P", "Ga", "P", "Ga", "P", "P", "In", "P", "In", "P", "In", "P", "In", "Ga", "P", "Ga", "P", "Ga", "P", "Ga", "P", "P", "In", "P", "In", "P", "In", "P", "In", "Ga", "P", "Ga", "P", "Ga", "P", "Ga", "P", "P", "In", "P", "In", "P", "In", "P", "In", "Ga", "P", "Ga", "P", "Ga", "P", "Ga", "P", "P", "P", "P", "P", "In", "In", "In", "In", "Ga", "Ga", "Ga", "Ga", "P", "P", "P", "P", "P", "P", "P", "P", "Lu", "In", "In", "Lu", "In", "Lu", "Lu", "Lu", "Lu", "Lu", "Lu", "Lu", "Si", "Si", "Si", "Si", "Si", "Si", "Si", "Si", "Si", "Si", "Si", "Si", "Lu", "Lu", "Lu", "Lu", "Lu", "Lu", "Lu", "Lu", "Lu", "Lu", "Lu", "Lu", "Si", "Si", "Si", "Si", "Si", "Si", "Si", "Si", "Si", "Si", "Si", "Si"], "cartesian_positions_angstrom": [[4.016, 0.702, -15.412], [0.013, 0.723, -15.372], [0.013, 8.283, -15.38], [4.016, 8.322, -15.366], [4.016, 4.508, -15.172], [0.014, 4.523, -15.179], [1.895, 10.218, -13.118], [6.119, 10.215, -13.115], [4.006, 0.594, -12.796], [8.008, 0.67, -12.724], [8.009, 8.316, -12.702], [6.036, 6.404, -12.715], [1.98, 6.402, -12.713], [6.025, 2.571, -12.623], [1.989, 2.569, -12.621], [4.005, 8.36, -12.691], [4.005, 4.489, -12.37], [0.004, 4.469, -12.35], [4.008, 10.218, -11.458], [5.934, 1.482, -10.065], [2.074, 1.485, -10.062], [5.991, 6.969, -10.113], [2.025, 6.969, -10.111], [8.005, 0.347, -9.947], [0.004, 5.701, -9.984], [4.003, 11.584, -9.574], [4.007, 5.666, -9.959], [6.047, 8.535, -8.078], [1.97, 8.535, -8.076], [6.019, 2.883, -7.978], [1.994, 2.886, -7.976], [8.01, 10.156, -8.123], [8.008, 4.405, -7.988], [4.009, 10.038, -7.861], [4.007, 4.381, -7.969], [8.004, 0.0, -6.003], [6.003, 7.021, -6.003], [8.004, 5.714, -6.003], [6.003, 1.308, -6.003], [4.002, 0.0, -6.003], [2.001, 7.021, -6.003], [4.002, 5.714, -6.003], [2.001, 1.308, -6.003], [8.004, 10.119, -4.002], [6.003, 8.57, -4.002], [8.004, 4.406, -4.002], [6.003, 2.857, -4.002], [4.002, 10.119, -4.002], [2.001, 8.57, -4.002], [4.002, 4.406, -4.002], [2.001, 2.857, -4.002], [8.004, 0.0, -2.001], [6.003, 7.021, -2.001], [8.004, 5.714, -2.001], [6.003, 1.308, -2.001], [4.002, 0.0, -2.001], [2.001, 7.021, -2.001], [4.002, 5.714, -2.001], [2.001, 1.308, -2.001], [8.004, 10.119, 0.0], [6.003, 8.57, 0.0], [8.004, 4.406, 0.0], [6.003, 2.857, 0.0], [4.002, 10.119, 0.0], [2.001, 8.57, 0.0], [4.002, 4.406, 0.0], [2.001, 2.857, 0.0], [8.004, 0.0, 2.001], [6.003, 7.021, 2.001], [8.004, 5.714, 2.001], [6.003, 1.308, 2.001], [4.002, 0.0, 2.001], [2.001, 7.021, 2.001], [4.002, 5.714, 2.001], [2.001, 1.308, 2.001], [8.004, 10.119, 4.002], [6.003, 8.57, 4.002], [8.004, 4.406, 4.002], [6.003, 2.857, 4.002], [4.002, 10.119, 4.002], [2.001, 8.57, 4.002], [4.002, 4.406, 4.002], [2.001, 2.857, 4.002], [8.004, 0.0, 6.003], [6.003, 7.021, 6.003], [8.004, 5.714, 6.003], [6.003, 1.308, 6.003], [4.002, 0.0, 6.003], [2.001, 7.021, 6.003], [4.002, 5.714, 6.003], [2.001, 1.308, 6.003], [3.998, 4.398, 7.967], [-0.005, 4.397, 7.967], [0.008, 10.091, 8.007], [3.989, 10.091, 8.007], [6.0, 8.569, 8.009], [5.998, 2.862, 7.987], [1.998, 8.55, 8.011], [1.996, 2.853, 8.023], [3.998, 5.694, 9.911], [7.996, 5.693, 9.912], [-0.001, 11.476, 9.926], [3.987, 11.475, 9.927], [5.996, 1.314, 9.934], [1.994, 1.34, 10.025], [5.997, 7.07, 10.111], [1.994, 7.058, 10.117], [7.963, 4.159, 11.934], [4.035, 4.16, 11.936], [7.934, 10.609, 12.149], [4.054, 10.608, 12.15], [6.0, 2.266, 12.37], [5.995, 8.971, 12.417], [1.993, 9.094, 12.503], [1.997, 5.869, 12.489], [2.007, 2.166, 12.489], [5.999, 5.895, 12.518], [0.051, 11.701, 14.67], [3.94, 11.7, 14.672], [0.025, 4.044, 14.723], [3.966, 4.043, 14.724], [-0.007, 7.907, 14.715], [3.996, 7.907, 14.715], [5.998, 2.138, 15.27], [1.995, 5.959, 15.377], [5.998, 5.952, 15.38], [1.994, 2.173, 15.579], [5.997, 9.837, 15.499], [1.995, 9.83, 15.543], [1.994, 4.105, 17.04], [5.996, 4.076, 16.954], [1.994, 7.877, 16.971], [5.996, 7.886, 16.95], [1.994, 11.701, 17.08], [5.996, 11.725, 16.976], [-0.017, 5.98, 17.656], [4.006, 5.98, 17.656], [-0.018, 9.799, 17.662], [4.007, 9.799, 17.662], [-0.028, 2.182, 17.685], [4.017, 2.182, 17.684], [1.99, 4.07, 19.898], [5.992, 4.067, 19.875], [1.99, 7.887, 19.829], [5.992, 7.892, 19.83], [1.99, 11.727, 19.913], [5.993, 11.723, 19.891], [-0.015, 5.976, 20.525], [3.996, 5.976, 20.526], [-0.004, 9.812, 20.526], [3.985, 9.812, 20.526], [-0.014, 2.182, 20.615], [3.995, 2.182, 20.614], [-0.025, 4.048, 22.168], [4.002, 4.048, 22.168], [-0.008, 7.896, 22.045], [3.985, 7.895, 22.045], [-0.011, 11.738, 22.192], [3.987, 11.738, 22.192]]}, "structure_relaxed_in_r2scan": {"lattice_angstrom": [[8.004, 0.0, 0.0], [0.0, 11.427, 0.0], [1.987, -2.361, 38.228]], "species": ["Lu", "Lu", "Lu", "Lu", "Lu", "Lu", "Lu", "Lu", "Si", "P", "Si", "Lu", "Lu", "Lu", "Lu", "Si", "P", "P", "P", "P", "P", "P", "P", "Ga", "Ga", "Ga", "Ga", "In", "In", "In", "In", "P", "P", "P", "P", "Ga", "P", "Ga", "P", "Ga", "P", "Ga", "P", "P", "In", "P", "In", "P", "In", "P", "In", "Ga", "P", "Ga", "P", "Ga", "P", "Ga", "P", "P", "In", "P", "In", "P", "In", "P", "In", "Ga", "P", "Ga", "P", "Ga", "P", "Ga", "P", "P", "In", "P", "In", "P", "In", "P", "In", "Ga", "P", "Ga", "P", "Ga", "P", "Ga", "P", "P", "P", "P", "P", "In", "In", "In", "In", "Ga", "Ga", "Ga", "Ga", "P", "P", "P", "P", "P", "P", "P", "P", "Lu", "In", "In", "Lu", "In", "Lu", "Lu", "Lu", "Lu", "Lu", "Lu", "Lu", "Si", "Si", "Si", "Si", "Si", "Si", "Si", "Si", "Si", "Si", "Si", "Si", "Lu", "Lu", "Lu", "Lu", "Lu", "Lu", "Lu", "Lu", "Lu", "Lu", "Lu", "Lu", "Si", "Si", "Si", "Si", "Si", "Si", "Si", "Si", "Si", "Si", "Si", "Si"], "cartesian_positions_angstrom": [[4.006, 0.763, -15.556], [0.003, 0.767, -15.536], [0.004, 8.355, -15.504], [4.006, 8.386, -15.489], [4.005, 4.557, -15.288], [0.004, 4.581, -15.298], [1.893, 10.294, -13.227], [6.118, 10.294, -13.228], [4.005, 0.668, -12.893], [8.007, 0.765, -12.908], [8.007, 8.379, -12.812], [6.032, 6.459, -12.746], [1.978, 6.459, -12.746], [6.038, 2.593, -12.588], [1.972, 2.593, -12.588], [4.005, 8.418, -12.797], [4.005, 4.533, -12.443], [0.003, 4.521, -12.399], [4.006, 10.264, -11.552], [5.963, 1.443, -10.056], [2.043, 1.442, -10.056], [5.984, 6.969, -10.13], [2.024, 6.969, -10.13], [8.005, 0.346, -9.698], [0.002, 5.704, -9.995], [4.003, 11.556, -9.611], [4.004, 5.671, -9.975], [6.017, 8.504, -8.088], [1.989, 8.504, -8.088], [6.015, 2.879, -7.986], [1.992, 2.879, -7.986], [8.005, 10.092, -8.029], [8.005, 4.402, -7.995], [4.003, 10.031, -7.867], [4.003, 4.372, -7.977], [8.004, 0.0, -6.003], [6.003, 7.021, -6.003], [8.004, 5.714, -6.003], [6.003, 1.308, -6.003], [4.002, 0.0, -6.003], [2.001, 7.021, -6.003], [4.002, 5.714, -6.003], [2.001, 1.308, -6.003], [8.004, 10.119, -4.002], [6.003, 8.57, -4.002], [8.004, 4.406, -4.002], [6.003, 2.857, -4.002], [4.002, 10.119, -4.002], [2.001, 8.57, -4.002], [4.002, 4.406, -4.002], [2.001, 2.857, -4.002], [8.004, 0.0, -2.001], [6.003, 7.021, -2.001], [8.004, 5.714, -2.001], [6.003, 1.308, -2.001], [4.002, 0.0, -2.001], [2.001, 7.021, -2.001], [4.002, 5.714, -2.001], [2.001, 1.308, -2.001], [8.004, 10.119, 0.0], [6.003, 8.57, 0.0], [8.004, 4.406, 0.0], [6.003, 2.857, 0.0], [4.002, 10.119, 0.0], [2.001, 8.57, 0.0], [4.002, 4.406, 0.0], [2.001, 2.857, 0.0], [8.004, 0.0, 2.001], [6.003, 7.021, 2.001], [8.004, 5.714, 2.001], [6.003, 1.308, 2.001], [4.002, 0.0, 2.001], [2.001, 7.021, 2.001], [4.002, 5.714, 2.001], [2.001, 1.308, 2.001], [8.004, 10.119, 4.002], [6.003, 8.57, 4.002], [8.004, 4.406, 4.002], [6.003, 2.857, 4.002], [4.002, 10.119, 4.002], [2.001, 8.57, 4.002], [4.002, 4.406, 4.002], [2.001, 2.857, 4.002], [8.004, 0.0, 6.003], [6.003, 7.021, 6.003], [8.004, 5.714, 6.003], [6.003, 1.308, 6.003], [4.002, 0.0, 6.003], [2.001, 7.021, 6.003], [4.002, 5.714, 6.003], [2.001, 1.308, 6.003], [4.0, 4.392, 7.966], [-0.002, 4.39, 7.966], [0.01, 10.09, 7.999], [3.988, 10.087, 7.998], [6.002, 8.571, 8.01], [6.0, 2.856, 8.009], [1.998, 8.547, 8.014], [2.0, 2.847, 8.043], [4.008, 5.677, 9.936], [7.989, 5.668, 9.939], [0.008, 11.462, 9.942], [3.984, 11.456, 9.941], [5.997, 1.283, 9.94], [1.998, 1.335, 10.048], [6.0, 7.068, 10.097], [1.995, 7.045, 10.096], [7.97, 4.155, 11.927], [4.024, 4.168, 11.922], [7.957, 10.585, 12.157], [4.036, 10.575, 12.157], [5.988, 2.29, 12.381], [5.999, 8.953, 12.388], [1.99, 8.991, 12.439], [1.992, 5.869, 12.469], [2.036, 2.12, 12.555], [6.0, 5.912, 12.497], [0.031, 11.727, 14.655], [3.951, 11.729, 14.652], [0.008, 4.098, 14.724], [3.977, 4.098, 14.725], [-0.021, 7.955, 14.673], [4.007, 7.956, 14.672], [5.994, 2.173, 15.288], [1.993, 5.995, 15.39], [5.994, 5.988, 15.397], [1.989, 2.225, 15.54], [5.994, 9.874, 15.453], [1.992, 9.858, 15.473], [1.991, 4.133, 17.052], [5.993, 4.098, 16.981], [1.992, 7.915, 16.942], [5.993, 7.924, 16.94], [1.991, 11.729, 17.024], [5.993, 11.75, 16.975], [-0.019, 6.0, 17.65], [4.002, 6.0, 17.649], [-0.018, 9.841, 17.634], [4.001, 9.841, 17.634], [-0.016, 2.212, 17.658], [3.997, 2.212, 17.656], [1.991, 4.088, 19.942], [5.993, 4.076, 19.903], [1.991, 7.917, 19.827], [5.993, 7.921, 19.837], [1.99, 11.764, 19.922], [5.993, 11.764, 19.898], [-0.018, 6.0, 20.514], [4.0, 6.0, 20.514], [-0.01, 9.84, 20.49], [3.992, 9.841, 20.49], [-0.008, 2.207, 20.619], [3.989, 2.207, 20.618], [-0.033, 4.077, 22.194], [4.015, 4.077, 22.194], [-0.007, 7.925, 22.045], [3.989, 7.925, 22.045], [-0.016, 11.753, 22.189], [3.997, 11.753, 22.189]]}}, {"contact_face": "(010)", "contact_strains_percent": [5.2, -6.9], "area_angstrom2": 91.5, "formula": "Ga26In25Lu36P54Si24", "electron_barrier_eV": 0.83, "hole_barrier_eV": 0.9, "interface_energy_J_per_m2": -0.2, "depth_of_the_deepest_atom_whose_bonding_differs_from_the_bulks_angstrom": 3.8, "k_mesh": [6, 2, 1], "largest_force_eV_per_angstrom": 0.038, "relaxation_settled": true, "thickest_mixed_layer_angstrom": 2.8, "contact_atoms": 60, "contact_atoms_over_3.6_angstrom_from_the_semiconductors": 35, "structure_from_the_learned_potential": {"lattice_angstrom": [[0.0, 5.714, 0.0], [-16.008, 0.0, 0.0], [-6.553, -1.127, 39.716]], "species": ["Si", "Si", "Si", "Si", "Si", "Si", "Lu", "Lu", "Lu", "Lu", "Lu", "Lu", "Ga", "P", "Lu", "Lu", "Lu", "Lu", "P", "P", "P", "Ga", "Lu", "In", "Lu", "P", "In", "P", "In", "P", "In", "P", "P", "P", "Ga", "P", "Ga", "Ga", "Ga", "In", "In", "In", "In", "P", "P", "P", "P", "Ga", "P", "Ga", "P", "Ga", "P", "Ga", "P", "P", "In", "P", "In", "P", "In", "P", "In", "Ga", "P", "Ga", "P", "Ga", "P", "Ga", "P", "P", "In", "P", "In", "P", "In", "P", "In", "Ga", "P", "Ga", "P", "Ga", "P", "Ga", "P", "P", "In", "P", "In", "P", "In", "P", "In", "Ga", "P", "Ga", "P", "Ga", "P", "Ga", "P", "P", "P", "P", "P", "In", "In", "In", "In", "Ga", "Ga", "Ga", "Ga", "P", "P", "Lu", "In", "P", "P", "P", "P", "P", "Lu", "Lu", "Lu", "Lu", "Lu", "Lu", "Lu", "Lu", "Lu", "Lu", "Lu", "Si", "Si", "Si", "Si", "Si", "Si", "Si", "Si", "Si", "Si", "Si", "Si", "Lu", "Lu", "Lu", "Lu", "Lu", "Lu", "Lu", "Lu", "Lu", "Lu", "Lu", "Lu", "Si", "Si", "Si", "Si", "Si", "Si"], "cartesian_positions_angstrom": [[-12.671, 0.983, -17.973], [-9.96, 4.001, -17.667], [-15.284, 3.759, -17.759], [-4.65, 3.837, -17.582], [-1.95, 0.906, -17.66], [-7.383, 1.001, -17.477], [-12.618, 3.899, -17.213], [-1.92, 3.756, -17.093], [-15.272, 0.887, -17.102], [-4.634, 0.969, -16.954], [-7.358, 3.854, -16.822], [-10.13, 1.177, -16.758], [-12.787, 0.373, -15.407], [-12.365, 2.7, -14.965], [-1.796, 0.852, -14.75], [-15.038, 3.703, -14.758], [-7.167, 0.782, -14.541], [-4.438, 3.883, -14.51], [-1.734, 3.679, -14.496], [-4.488, 1.013, -14.284], [-15.064, 0.814, -14.313], [-7.569, 3.555, -13.957], [-10.513, 4.407, -14.062], [-9.701, 1.696, -12.804], [-12.89, 1.593, -12.604], [-8.352, 5.168, -12.4], [-5.822, 2.445, -12.081], [-12.336, 4.59, -12.007], [-1.709, 3.079, -11.898], [-3.955, 4.23, -11.829], [-14.866, 3.804, -11.559], [-10.026, 1.375, -10.14], [-1.904, 1.173, -10.14], [-14.046, 1.484, -10.094], [-8.087, 5.691, -10.026], [-6.01, 1.179, -9.958], [-3.986, 5.614, -9.955], [-11.984, 5.724, -9.944], [-15.881, 5.654, -9.888], [-1.967, 2.765, -8.076], [-10.012, 2.843, -8.053], [-5.994, 2.848, -8.028], [-13.991, 2.886, -7.979], [-8.012, 4.385, -8.034], [-11.999, 4.433, -7.988], [-3.954, 4.353, -7.965], [-0.004, 4.388, -7.921], [-12.006, 0.0, -6.003], [-14.007, 1.308, -6.003], [-8.004, 0.0, -6.003], [-10.005, 1.308, -6.003], [-4.002, 0.0, -6.003], [-6.003, 1.308, -6.003], [0.0, 0.0, -6.003], [-2.001, 1.308, -6.003], [-12.006, 4.406, -4.002], [-14.007, 2.857, -4.002], [-8.004, 4.406, -4.002], [-10.005, 2.857, -4.002], [-4.002, 4.406, -4.002], [-6.003, 2.857, -4.002], [0.0, 4.406, -4.002], [-2.001, 2.857, -4.002], [-12.006, 0.0, -2.001], [-14.007, 1.308, -2.001], [-8.004, 0.0, -2.001], [-10.005, 1.308, -2.001], [-4.002, 0.0, -2.001], [-6.003, 1.308, -2.001], [0.0, 0.0, -2.001], [-2.001, 1.308, -2.001], [-12.006, 4.406, 0.0], [-14.007, 2.857, 0.0], [-8.004, 4.406, 0.0], [-10.005, 2.857, 0.0], [-4.002, 4.406, 0.0], [-6.003, 2.857, 0.0], [0.0, 4.406, 0.0], [-2.001, 2.857, 0.0], [-12.006, 0.0, 2.001], [-14.007, 1.308, 2.001], [-8.004, 0.0, 2.001], [-10.005, 1.308, 2.001], [-4.002, 0.0, 2.001], [-6.003, 1.308, 2.001], [0.0, 0.0, 2.001], [-2.001, 1.308, 2.001], [-12.006, 4.406, 4.002], [-14.007, 2.857, 4.002], [-8.004, 4.406, 4.002], [-10.005, 2.857, 4.002], [-4.002, 4.406, 4.002], [-6.003, 2.857, 4.002], [0.0, 4.406, 4.002], [-2.001, 2.857, 4.002], [-12.006, 0.0, 6.003], [-14.007, 1.308, 6.003], [-8.004, 0.0, 6.003], [-10.005, 1.308, 6.003], [-4.002, 0.0, 6.003], [-6.003, 1.308, 6.003], [0.0, 0.0, 6.003], [-2.001, 1.308, 6.003], [-8.038, 4.303, 7.914], [-12.142, 4.465, 8.027], [-3.866, 4.454, 8.018], [-0.006, 4.348, 8.025], [-5.916, 2.961, 7.936], [-10.135, 2.882, 8.03], [-14.037, 2.684, 8.143], [-2.045, 2.62, 8.259], [-12.389, 0.603, 9.546], [-15.699, 0.504, 9.538], [-3.588, 0.532, 9.603], [-8.057, 5.756, 9.713], [-5.953, 1.199, 9.805], [-9.992, 1.299, 10.021], [-13.919, 2.57, 11.5], [-5.925, 3.054, 11.519], [-13.811, 5.491, 11.771], [-3.118, 5.578, 11.909], [-0.46, 2.781, 12.027], [-8.459, 5.267, 12.088], [-11.433, 2.868, 12.232], [-3.011, 2.742, 12.272], [-11.164, 5.596, 12.307], [-0.466, 5.592, 12.292], [-8.837, 2.538, 12.246], [-5.817, 5.817, 12.332], [-13.829, 5.582, 14.614], [-5.865, 2.737, 14.568], [-3.166, 5.614, 14.606], [-0.442, 2.743, 14.662], [-8.519, 5.552, 14.695], [-11.247, 2.691, 14.781], [-0.483, 5.609, 15.275], [-3.155, 2.754, 15.231], [-11.194, 5.569, 15.37], [-8.548, 2.677, 15.326], [-5.835, 5.605, 15.269], [-13.865, 2.723, 15.499], [-4.51, 1.306, 16.787], [-1.835, 4.176, 16.818], [-9.86, 1.271, 16.927], [-7.192, 4.114, 16.841], [-15.181, 1.303, 16.934], [-12.535, 4.176, 16.966], [-4.513, 4.147, 17.497], [-1.844, 1.319, 17.55], [-9.856, 4.129, 17.631], [-7.176, 1.262, 17.561], [-15.198, 4.192, 17.645], [-12.527, 1.295, 17.689], [-4.517, 1.279, 19.658], [-1.816, 4.182, 19.701], [-9.874, 1.248, 19.812], [-7.206, 4.084, 19.727], [-15.177, 1.347, 19.861], [-12.548, 4.168, 19.873], [-4.527, 4.118, 20.322], [-1.823, 1.338, 20.425], [-9.872, 4.105, 20.516], [-7.175, 1.217, 20.43], [-15.202, 4.237, 20.598], [-12.542, 1.318, 20.613]]}, "structure_relaxed_in_r2scan": {"lattice_angstrom": [[0.0, 5.714, 0.0], [-16.008, 0.0, 0.0], [-6.527, -1.091, 39.768]], "species": ["Si", "Si", "Si", "Si", "Si", "Si", "Lu", "Lu", "Lu", "Lu", "Lu", "Lu", "Ga", "P", "Lu", "Lu", "Lu", "Lu", "P", "P", "P", "Ga", "Lu", "In", "Lu", "P", "In", "P", "In", "P", "In", "P", "P", "P", "Ga", "P", "Ga", "Ga", "Ga", "In", "In", "In", "In", "P", "P", "P", "P", "Ga", "P", "Ga", "P", "Ga", "P", "Ga", "P", "P", "In", "P", "In", "P", "In", "P", "In", "Ga", "P", "Ga", "P", "Ga", "P", "Ga", "P", "P", "In", "P", "In", "P", "In", "P", "In", "Ga", "P", "Ga", "P", "Ga", "P", "Ga", "P", "P", "In", "P", "In", "P", "In", "P", "In", "Ga", "P", "Ga", "P", "Ga", "P", "Ga", "P", "P", "P", "P", "P", "In", "In", "In", "In", "Ga", "Ga", "Ga", "Ga", "P", "P", "Lu", "In", "P", "P", "P", "P", "P", "Lu", "Lu", "Lu", "Lu", "Lu", "Lu", "Lu", "Lu", "Lu", "Lu", "Lu", "Si", "Si", "Si", "Si", "Si", "Si", "Si", "Si", "Si", "Si", "Si", "Si", "Lu", "Lu", "Lu", "Lu", "Lu", "Lu", "Lu", "Lu", "Lu", "Lu", "Lu", "Lu", "Si", "Si", "Si", "Si", "Si", "Si"], "cartesian_positions_angstrom": [[-12.662, 0.922, -17.992], [-10.001, 3.912, -17.778], [-15.305, 3.674, -17.742], [-4.693, 3.82, -17.587], [-1.974, 0.846, -17.638], [-7.41, 1.02, -17.491], [-12.632, 3.84, -17.22], [-1.953, 3.696, -17.147], [-15.278, 0.797, -17.137], [-4.666, 0.945, -16.996], [-7.417, 3.851, -16.86], [-10.164, 1.152, -16.745], [-12.799, 0.325, -15.371], [-12.434, 2.702, -14.938], [-1.848, 0.772, -14.774], [-15.129, 3.552, -14.728], [-7.202, 0.782, -14.559], [-4.483, 3.878, -14.522], [-1.804, 3.588, -14.529], [-4.53, 1.003, -14.311], [-15.1, 0.659, -14.376], [-7.606, 3.561, -13.98], [-10.531, 4.386, -14.012], [-9.675, 1.681, -12.788], [-12.901, 1.547, -12.59], [-8.421, 5.105, -12.356], [-5.826, 2.454, -12.097], [-12.354, 4.577, -11.962], [-1.64, 3.087, -11.895], [-3.927, 4.208, -11.854], [-14.831, 3.815, -11.572], [-10.008, 1.388, -10.124], [-1.879, 1.173, -10.152], [-14.024, 1.518, -10.066], [-8.086, 5.696, -10.011], [-5.999, 1.181, -9.97], [-3.973, 5.613, -9.986], [-11.976, 5.755, -9.93], [-15.828, 5.649, -9.916], [-1.953, 2.765, -8.088], [-10.001, 2.855, -8.049], [-5.973, 2.849, -8.032], [-13.989, 2.908, -7.959], [-7.991, 4.383, -8.021], [-11.986, 4.441, -7.973], [-3.942, 4.362, -7.976], [-0.005, 4.398, -7.915], [-12.006, 0.0, -6.003], [-14.007, 1.308, -6.003], [-8.004, 0.0, -6.003], [-10.005, 1.308, -6.003], [-4.002, 0.0, -6.003], [-6.003, 1.308, -6.003], [0.0, 0.0, -6.003], [-2.001, 1.308, -6.003], [-12.006, 4.406, -4.002], [-14.007, 2.857, -4.002], [-8.004, 4.406, -4.002], [-10.005, 2.857, -4.002], [-4.002, 4.406, -4.002], [-6.003, 2.857, -4.002], [0.0, 4.406, -4.002], [-2.001, 2.857, -4.002], [-12.006, 0.0, -2.001], [-14.007, 1.308, -2.001], [-8.004, 0.0, -2.001], [-10.005, 1.308, -2.001], [-4.002, 0.0, -2.001], [-6.003, 1.308, -2.001], [0.0, 0.0, -2.001], [-2.001, 1.308, -2.001], [-12.006, 4.406, 0.0], [-14.007, 2.857, 0.0], [-8.004, 4.406, 0.0], [-10.005, 2.857, 0.0], [-4.002, 4.406, 0.0], [-6.003, 2.857, 0.0], [0.0, 4.406, 0.0], [-2.001, 2.857, 0.0], [-12.006, 0.0, 2.001], [-14.007, 1.308, 2.001], [-8.004, 0.0, 2.001], [-10.005, 1.308, 2.001], [-4.002, 0.0, 2.001], [-6.003, 1.308, 2.001], [0.0, 0.0, 2.001], [-2.001, 1.308, 2.001], [-12.006, 4.406, 4.002], [-14.007, 2.857, 4.002], [-8.004, 4.406, 4.002], [-10.005, 2.857, 4.002], [-4.002, 4.406, 4.002], [-6.003, 2.857, 4.002], [0.0, 4.406, 4.002], [-2.001, 2.857, 4.002], [-12.006, 0.0, 6.003], [-14.007, 1.308, 6.003], [-8.004, 0.0, 6.003], [-10.005, 1.308, 6.003], [-4.002, 0.0, 6.003], [-6.003, 1.308, 6.003], [0.0, 0.0, 6.003], [-2.001, 1.308, 6.003], [-8.033, 4.306, 7.916], [-12.149, 4.481, 8.03], [-3.865, 4.448, 8.01], [-0.016, 4.318, 8.004], [-5.914, 2.966, 7.939], [-10.147, 2.907, 8.016], [-14.035, 2.68, 8.18], [-2.04, 2.624, 8.246], [-12.396, 0.62, 9.574], [-15.9, 0.59, 9.405], [-3.607, 0.555, 9.579], [-8.073, 5.763, 9.719], [-5.962, 1.226, 9.817], [-9.998, 1.323, 10.011], [-13.865, 2.689, 11.622], [-5.913, 2.948, 11.644], [-13.788, 5.569, 11.721], [-3.058, 5.622, 11.872], [-0.427, 2.79, 12.02], [-8.474, 5.303, 12.089], [-11.369, 2.933, 12.253], [-2.992, 2.787, 12.171], [-11.137, 5.657, 12.318], [-0.414, 5.603, 12.256], [-8.806, 2.565, 12.215], [-5.8, 5.741, 12.281], [-13.815, 5.585, 14.601], [-5.852, 2.723, 14.605], [-3.146, 5.644, 14.583], [-0.433, 2.767, 14.657], [-8.503, 5.574, 14.704], [-11.212, 2.712, 14.809], [-0.461, 5.629, 15.212], [-3.133, 2.784, 15.179], [-11.192, 5.588, 15.342], [-8.523, 2.692, 15.328], [-5.817, 5.584, 15.227], [-13.845, 2.742, 15.442], [-4.506, 1.274, 16.83], [-1.83, 4.176, 16.841], [-9.85, 1.281, 16.99], [-7.174, 4.108, 16.878], [-15.159, 1.322, 16.918], [-12.525, 4.192, 16.981], [-4.501, 4.112, 17.483], [-1.828, 1.331, 17.503], [-9.846, 4.135, 17.626], [-7.16, 1.256, 17.559], [-15.184, 4.218, 17.622], [-12.529, 1.309, 17.675], [-4.518, 1.231, 19.686], [-1.801, 4.174, 19.695], [-9.88, 1.244, 19.851], [-7.188, 4.066, 19.767], [-15.172, 1.362, 19.826], [-12.545, 4.191, 19.89], [-4.496, 4.094, 20.327], [-1.809, 1.322, 20.41], [-9.865, 4.098, 20.503], [-7.179, 1.192, 20.428], [-15.202, 4.255, 20.61], [-12.566, 1.317, 20.621]]}}, {"contact_face": "(130)", "contact_strains_percent": [1.6, -0.8], "area_angstrom2": 91.5, "formula": "Ga24In22Lu36P52Si29", "electron_barrier_eV": 0.83, "hole_barrier_eV": 0.9, "interface_energy_J_per_m2": 0.13, "rough_electron_barriers_at_the_semiconductors_upper_and_lower_faces_from_the_field_in_its_middle_eV": [0.97, 0.7], "k_mesh": [4, 2, 1], "largest_force_eV_per_angstrom": 0.111, "relaxation_settled": true, "thickest_mixed_layer_angstrom": 2.1, "contact_atoms": 65, "contact_atoms_over_3.6_angstrom_from_the_semiconductors": 38, "structure_from_the_learned_potential": {"lattice_angstrom": [[8.004, 0.0, 0.0], [0.0, 11.427, 0.0], [2.552, 1.058, 38.662]], "species": ["Lu", "Lu", "Lu", "Lu", "Lu", "Lu", "Si", "Si", "Si", "P", "Si", "Si", "P", "Lu", "Lu", "P", "Lu", "Lu", "Lu", "In", "P", "Lu", "P", "P", "P", "P", "Ga", "Ga", "Ga", "Ga", "In", "In", "P", "In", "In", "P", "P", "P", "Ga", "P", "Ga", "P", "Ga", "P", "Ga", "P", "P", "In", "P", "In", "P", "In", "P", "In", "Ga", "P", "Ga", "P", "Ga", "P", "Ga", "P", "P", "In", "P", "In", "P", "In", "P", "In", "Ga", "P", "Ga", "P", "Ga", "P", "Ga", "P", "P", "In", "P", "In", "P", "In", "P", "In", "Ga", "P", "Ga", "P", "Ga", "P", "Ga", "P", "P", "P", "P", "P", "In", "In", "In", "In", "Ga", "Ga", "Ga", "Ga", "P", "P", "P", "P", "P", "P", "In", "Lu", "P", "Lu", "P", "Lu", "Lu", "Lu", "Lu", "Si", "Si", "Si", "Si", "Si", "Si", "Lu", "Lu", "Lu", "Lu", "Lu", "Lu", "Si", "Si", "Si", "Si", "Si", "Si", "Lu", "Lu", "Lu", "Lu", "Lu", "Lu", "Si", "Si", "Si", "Si", "Si", "Si", "Lu", "Lu", "Lu", "Lu", "Lu", "Lu", "Si", "Si", "Si", "Si", "Si", "Si"], "cartesian_positions_angstrom": [[3.697, 3.05, -15.502], [3.599, 6.724, -15.416], [3.589, 10.62, -15.253], [0.553, 1.035, -15.124], [0.541, 8.771, -15.03], [0.597, 4.771, -15.114], [5.823, 4.848, -14.976], [5.681, 1.234, -14.605], [5.583, 8.586, -14.54], [1.85, 2.799, -13.761], [1.541, 6.824, -13.535], [1.575, 10.714, -13.248], [4.47, 5.156, -13.225], [6.785, 6.452, -12.84], [6.352, 10.678, -12.625], [3.627, 10.598, -12.175], [3.743, 7.885, -12.138], [5.244, 2.751, -12.0], [2.17, 4.698, -11.912], [0.527, 8.736, -11.705], [7.548, 4.161, -11.634], [0.814, 1.664, -11.624], [6.496, 0.93, -10.35], [3.025, 2.402, -10.345], [5.839, 7.162, -10.241], [1.927, 7.047, -10.12], [2.825, 11.419, -10.048], [7.8, 5.735, -9.853], [0.268, 10.842, -9.881], [4.175, 5.42, -9.942], [6.117, 2.62, -8.193], [5.838, 8.574, -8.074], [3.869, 10.256, -8.134], [2.034, 8.5, -7.984], [2.156, 2.97, -7.983], [8.018, 4.365, -7.956], [7.951, 9.918, -7.817], [4.213, 4.382, -7.85], [8.004, 0.0, -6.003], [6.003, 7.021, -6.003], [8.004, 5.714, -6.003], [6.003, 1.308, -6.003], [4.002, 0.0, -6.003], [2.001, 7.021, -6.003], [4.002, 5.714, -6.003], [2.001, 1.308, -6.003], [8.004, 10.119, -4.002], [6.003, 8.57, -4.002], [8.004, 4.406, -4.002], [6.003, 2.857, -4.002], [4.002, 10.119, -4.002], [2.001, 8.57, -4.002], [4.002, 4.406, -4.002], [2.001, 2.857, -4.002], [8.004, 0.0, -2.001], [6.003, 7.021, -2.001], [8.004, 5.714, -2.001], [6.003, 1.308, -2.001], [4.002, 0.0, -2.001], [2.001, 7.021, -2.001], [4.002, 5.714, -2.001], [2.001, 1.308, -2.001], [8.004, 10.119, 0.0], [6.003, 8.57, 0.0], [8.004, 4.406, 0.0], [6.003, 2.857, 0.0], [4.002, 10.119, 0.0], [2.001, 8.57, 0.0], [4.002, 4.406, 0.0], [2.001, 2.857, 0.0], [8.004, 0.0, 2.001], [6.003, 7.021, 2.001], [8.004, 5.714, 2.001], [6.003, 1.308, 2.001], [4.002, 0.0, 2.001], [2.001, 7.021, 2.001], [4.002, 5.714, 2.001], [2.001, 1.308, 2.001], [8.004, 10.119, 4.002], [6.003, 8.57, 4.002], [8.004, 4.406, 4.002], [6.003, 2.857, 4.002], [4.002, 10.119, 4.002], [2.001, 8.57, 4.002], [4.002, 4.406, 4.002], [2.001, 2.857, 4.002], [8.004, 0.0, 6.003], [6.003, 7.021, 6.003], [8.004, 5.714, 6.003], [6.003, 1.308, 6.003], [4.002, 0.0, 6.003], [2.001, 7.021, 6.003], [4.002, 5.714, 6.003], [2.001, 1.308, 6.003], [0.01, 4.304, 7.832], [4.038, 4.335, 7.884], [0.006, 10.118, 7.953], [3.959, 10.123, 8.102], [2.027, 2.831, 8.03], [6.031, 2.797, 8.04], [5.994, 8.552, 8.132], [1.974, 8.484, 8.14], [7.914, 5.618, 9.723], [4.032, 5.689, 9.773], [0.022, 11.514, 9.851], [3.98, 0.257, 9.922], [1.974, 6.794, 10.141], [6.022, 6.967, 10.168], [6.018, 1.421, 10.196], [1.954, 1.553, 10.274], [0.384, 9.793, 11.414], [7.471, 4.128, 11.523], [4.71, 3.818, 11.593], [1.826, 3.97, 12.587], [4.515, 11.442, 12.573], [1.766, 7.918, 12.629], [4.469, 7.992, 12.682], [1.769, 11.621, 12.704], [6.703, 2.0, 13.021], [6.576, 6.106, 13.048], [6.568, 9.727, 13.213], [3.761, 2.077, 13.606], [3.701, 5.975, 13.634], [3.567, 9.754, 13.857], [7.823, 7.838, 14.928], [7.786, 4.024, 14.915], [7.812, 11.656, 14.947], [4.837, 4.033, 15.33], [4.81, 11.663, 15.505], [4.8, 7.838, 15.513], [1.81, 2.135, 15.683], [1.792, 5.928, 15.697], [1.74, 9.763, 15.853], [6.815, 2.133, 16.152], [6.807, 5.935, 16.138], [6.775, 9.754, 16.212], [2.942, 4.03, 17.524], [2.899, 7.841, 17.602], [2.899, 11.666, 17.61], [7.922, 4.029, 17.954], [7.893, 7.838, 17.992], [7.888, 11.668, 18.011], [4.926, 2.126, 18.37], [4.939, 5.937, 18.363], [4.902, 9.762, 18.42], [1.896, 2.138, 18.761], [1.913, 5.933, 18.743], [1.872, 9.756, 18.824], [6.062, 4.018, 20.158], [6.032, 7.869, 20.209], [6.015, 11.652, 20.233], [3.051, 4.028, 20.527], [3.021, 7.848, 20.602], [2.985, 11.664, 20.629], [0.014, 2.087, 20.981], [0.025, 5.951, 20.887], [0.0, 9.783, 21.016], [5.036, 2.12, 21.408], [5.029, 5.938, 21.366], [5.009, 9.781, 21.457], [1.216, 3.967, 22.63], [1.172, 7.902, 22.744], [1.054, 11.649, 22.92]]}, "structure_relaxed_in_r2scan": {"lattice_angstrom": [[8.004, 0.0, 0.0], [0.0, 11.427, 0.0], [2.623, 1.055, 38.786]], "species": ["Lu", "Lu", "Lu", "Lu", "Lu", "Lu", "Si", "Si", "Si", "P", "Si", "Si", "P", "Lu", "Lu", "P", "Lu", "Lu", "Lu", "In", "P", "Lu", "P", "P", "P", "P", "Ga", "Ga", "Ga", "Ga", "In", "In", "P", "In", "In", "P", "P", "P", "Ga", "P", "Ga", "P", "Ga", "P", "Ga", "P", "P", "In", "P", "In", "P", "In", "P", "In", "Ga", "P", "Ga", "P", "Ga", "P", "Ga", "P", "P", "In", "P", "In", "P", "In", "P", "In", "Ga", "P", "Ga", "P", "Ga", "P", "Ga", "P", "P", "In", "P", "In", "P", "In", "P", "In", "Ga", "P", "Ga", "P", "Ga", "P", "Ga", "P", "P", "P", "P", "P", "In", "In", "In", "In", "Ga", "Ga", "Ga", "Ga", "P", "P", "P", "P", "P", "P", "In", "Lu", "P", "Lu", "P", "Lu", "Lu", "Lu", "Lu", "Si", "Si", "Si", "Si", "Si", "Si", "Lu", "Lu", "Lu", "Lu", "Lu", "Lu", "Si", "Si", "Si", "Si", "Si", "Si", "Lu", "Lu", "Lu", "Lu", "Lu", "Lu", "Si", "Si", "Si", "Si", "Si", "Si", "Lu", "Lu", "Lu", "Lu", "Lu", "Lu", "Si", "Si", "Si", "Si", "Si", "Si"], "cartesian_positions_angstrom": [[3.703, 3.05, -15.548], [3.641, 6.725, -15.488], [3.624, 10.639, -15.307], [0.6, 1.04, -15.152], [0.581, 8.748, -15.044], [0.638, 4.766, -15.107], [5.849, 4.838, -14.986], [5.721, 1.242, -14.596], [5.609, 8.614, -14.566], [1.909, 2.76, -13.726], [1.588, 6.809, -13.517], [1.604, 10.679, -13.245], [4.471, 5.158, -13.246], [6.808, 6.444, -12.855], [6.356, 10.707, -12.652], [3.65, 10.612, -12.162], [3.724, 7.851, -12.048], [5.181, 2.739, -12.003], [2.184, 4.681, -11.888], [0.473, 8.774, -11.708], [7.548, 4.151, -11.653], [0.788, 1.688, -11.602], [6.467, 0.961, -10.315], [3.015, 2.344, -10.32], [5.86, 7.162, -10.242], [1.832, 7.142, -10.129], [2.788, 11.399, -10.035], [7.805, 5.714, -9.862], [0.223, 10.855, -9.887], [4.224, 5.376, -9.981], [6.122, 2.615, -8.203], [5.827, 8.578, -8.079], [3.858, 10.245, -8.113], [2.004, 8.518, -7.975], [2.165, 2.964, -7.982], [8.02, 4.361, -7.953], [7.927, 9.93, -7.806], [4.226, 4.377, -7.847], [8.004, 0.0, -6.003], [6.003, 7.021, -6.003], [8.004, 5.714, -6.003], [6.003, 1.308, -6.003], [4.002, 0.0, -6.003], [2.001, 7.021, -6.003], [4.002, 5.714, -6.003], [2.001, 1.308, -6.003], [8.004, 10.119, -4.002], [6.003, 8.57, -4.002], [8.004, 4.406, -4.002], [6.003, 2.857, -4.002], [4.002, 10.119, -4.002], [2.001, 8.57, -4.002], [4.002, 4.406, -4.002], [2.001, 2.857, -4.002], [8.004, 0.0, -2.001], [6.003, 7.021, -2.001], [8.004, 5.714, -2.001], [6.003, 1.308, -2.001], [4.002, 0.0, -2.001], [2.001, 7.021, -2.001], [4.002, 5.714, -2.001], [2.001, 1.308, -2.001], [8.004, 10.119, 0.0], [6.003, 8.57, 0.0], [8.004, 4.406, 0.0], [6.003, 2.857, 0.0], [4.002, 10.119, 0.0], [2.001, 8.57, 0.0], [4.002, 4.406, 0.0], [2.001, 2.857, 0.0], [8.004, 0.0, 2.001], [6.003, 7.021, 2.001], [8.004, 5.714, 2.001], [6.003, 1.308, 2.001], [4.002, 0.0, 2.001], [2.001, 7.021, 2.001], [4.002, 5.714, 2.001], [2.001, 1.308, 2.001], [8.004, 10.119, 4.002], [6.003, 8.57, 4.002], [8.004, 4.406, 4.002], [6.003, 2.857, 4.002], [4.002, 10.119, 4.002], [2.001, 8.57, 4.002], [4.002, 4.406, 4.002], [2.001, 2.857, 4.002], [8.004, 0.0, 6.003], [6.003, 7.021, 6.003], [8.004, 5.714, 6.003], [6.003, 1.308, 6.003], [4.002, 0.0, 6.003], [2.001, 7.021, 6.003], [4.002, 5.714, 6.003], [2.001, 1.308, 6.003], [0.012, 4.291, 7.813], [4.027, 4.333, 7.878], [-0.008, 10.101, 7.927], [3.942, 10.121, 8.1], [2.025, 2.828, 8.021], [6.022, 2.801, 8.038], [5.975, 8.552, 8.138], [1.964, 8.479, 8.149], [7.902, 5.604, 9.707], [4.013, 5.685, 9.775], [0.004, 11.504, 9.82], [3.949, 0.264, 9.919], [1.944, 6.8, 10.139], [6.024, 6.95, 10.144], [5.994, 1.422, 10.171], [1.914, 1.566, 10.258], [0.327, 9.823, 11.402], [7.389, 4.118, 11.488], [4.673, 3.852, 11.617], [1.759, 3.969, 12.562], [4.514, 11.432, 12.541], [1.733, 7.944, 12.628], [4.446, 7.996, 12.664], [1.756, 11.618, 12.702], [6.656, 1.992, 12.983], [6.537, 6.112, 13.038], [6.528, 9.728, 13.233], [3.707, 2.104, 13.588], [3.641, 5.967, 13.619], [3.531, 9.765, 13.849], [7.816, 7.863, 14.928], [7.778, 4.042, 14.864], [7.788, 11.64, 14.95], [4.832, 4.045, 15.321], [4.783, 11.699, 15.471], [4.774, 7.817, 15.481], [1.799, 2.149, 15.69], [1.786, 5.93, 15.729], [1.731, 9.769, 15.892], [6.818, 2.142, 16.168], [6.8, 5.935, 16.168], [6.754, 9.754, 16.24], [2.961, 4.027, 17.538], [2.908, 7.851, 17.628], [2.902, 11.671, 17.629], [7.96, 4.035, 17.951], [7.934, 7.835, 18.01], [7.919, 11.675, 18.021], [4.95, 2.123, 18.413], [4.951, 5.947, 18.409], [4.897, 9.766, 18.467], [1.936, 2.145, 18.816], [1.947, 5.927, 18.81], [1.89, 9.763, 18.889], [6.108, 4.023, 20.187], [6.075, 7.879, 20.237], [6.062, 11.647, 20.261], [3.115, 4.021, 20.578], [3.075, 7.85, 20.647], [3.037, 11.682, 20.692], [0.066, 2.093, 21.053], [0.08, 5.944, 20.976], [0.037, 9.787, 21.1], [5.116, 2.124, 21.475], [5.081, 5.945, 21.442], [5.066, 9.771, 21.52], [1.324, 3.959, 22.704], [1.276, 7.898, 22.819], [1.185, 11.669, 22.971]]}}], "notes_on_the_results": {"notes": ["in cells 1, 2 and 4 the two interfaces together are rich in the semiconductor's anions, as the search could choose among a face's endings and add atoms; a real contact with fewer to draw on could have another barrier", "in 2 of its 4 cells the two crystals have mixed, so the interface isn't abrupt: the barrier there is that of the mixed layer found, and not of the contact's own crystal and face, and the interface energy includes the heat of that reaction, as far as this thin cell and short search let it go", "the search could add or remove atoms at the chemical potentials given, as if from a reservoir, and the interface energy includes what that gained; had the two crystals been their only source, with pure elements left over or the alloy's proportions shifted, the same cells would give 0.65 J/m², or less if those elements reacted in turn"]}, "run_times": ["structure search with the learned potential PET-MAD, 7 runs (77 to 168 atoms): 358 to 1,114 s each on 16 vCPUs (AMD EPYC).", "r²SCAN relaxation in our DFT code, 4 runs (77 to 165 atoms): 129 to 2,050 s each on 16 vCPUs (AMD EPYC, Intel Xeon).", "r²SCAN single point in our DFT code, 4 runs (77 to 165 atoms): 128 to 2,414 s each on 16 vCPUs (AMD EPYC, Intel Xeon)."]}